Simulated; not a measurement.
{"series": "Knocking Hf off a rearranged form of bare monoclinic HfO₂(001), from atom 84", "what_changes": "the kick's angle from the normal, at one azimuth", "about": "These values are gathered from the members' own records, and the series may have further members that aren't given here. A pair of members is compared in the methods that have both. The methods disagree on it if two put it in opposite orders, each by more than any stated margin, and it's otherwise too close to tell if one is within that margin. Signs are counted likewise. A percentage is null where the mean size is within the margin. Agreement between methods doesn't show that they're right.", "quantities": [{"quantity": "the least kick that takes it off, in eV", "methods_and_checks": ["Molecular dynamics in r²SCAN in VASP, on few k-points, with each threshold found to within 3%. Where surfaces are compared, each has one site, chosen for its few bonds to the host, and beside a foreign atom if any is. It needn't be the easiest site. A group's atoms all get the same velocity, and the threshold for a recoil of just one of them could be quite different. A sample was searched again in other functionals. Three thresholds in r²SCAN were checked against electron-beam damage. A threshold's largest part is the energy to free an atom, which was checked by 24 elements' cohesive energies, without zero-point or spin–orbit terms. In r²SCAN those are a mean of 0.36 eV (6%) off, and the differences between elements 0.51 eV (25%), of which 94% have the right sign. The three thresholds meet the marks that were set beforehand, and those differences miss theirs, of 20%. Neither check has a surface of this sort, so it's unchecked."], "members": [{"member": "0°", "note": "HfO₂ leaves. Its own record lists doubts.", "r²SCAN": 14.4}, {"member": "25°", "note": "HfO₂ leaves. Its own record lists doubts.", "r²SCAN": 22.1}, {"member": "50°", "note": "HfO₂ leaves. After a weaker kick it comes back while moving fast sideways, and might then bounce off. Its own record lists doubts.", "r²SCAN": 40.5}]}, {"quantity": "the frozen removal energy, in eV", "methods_and_checks": ["In VASP, on few k-points. The energy to take the kicked atoms far away with every atom frozen, theirs and the slab's, as single points on the r²SCAN structure. The slab and the free atoms are each neutral, and each the lowest that a few starting spins led to. The other methods start from r²SCAN's electronic states, and only rVV10 has long-range dispersion. Nothing relaxes, so it's more than a desorption energy. It can't be measured."], "members": [{"member": "0°", "note": "Its own record lists doubts.", "r²SCAN": 23.26, "r²SCAN+rVV10": 23.56, "PBEsol": 23.49, "RPBE": 21.19, "HSE06": 23.26}, {"member": "25°", "note": "Its own record lists doubts.", "r²SCAN": 23.26, "r²SCAN+rVV10": 23.56, "PBEsol": 23.49, "RPBE": 21.19, "HSE06": 23.26}, {"member": "50°", "note": "Its own record lists doubts.", "r²SCAN": 23.26, "r²SCAN+rVV10": 23.56, "PBEsol": 23.49, "RPBE": 21.19, "HSE06": 23.26}], "agreement": {"margin": 0.1, "all methods": {"on_each_member's_sign": {"agree": 3, "disagree": 0}, "on_each_pair's_order": {"agree": 0, "disagree": 0, "too_close_to_tell": 3}}, "r²SCAN+rVV10 against r²SCAN": {"on_each_member's_sign": {"agree": 3, "disagree": 0}, "on_each_pair's_order": {"agree": 0, "disagree": 0, "too_close_to_tell": 3}, "mean_difference": 0.3, "mean_absolute_difference_as_percent_of_the_mean_size": 1.3, "mean_absolute_difference_in_changes_between_members_as_percent_of_their_mean_size": null}, "PBEsol against r²SCAN": {"on_each_member's_sign": {"agree": 3, "disagree": 0}, "on_each_pair's_order": {"agree": 0, "disagree": 0, "too_close_to_tell": 3}, "mean_difference": 0.23, "mean_absolute_difference_as_percent_of_the_mean_size": 1.0, "mean_absolute_difference_in_changes_between_members_as_percent_of_their_mean_size": null}, "RPBE against r²SCAN": {"on_each_member's_sign": {"agree": 3, "disagree": 0}, "on_each_pair's_order": {"agree": 0, "disagree": 0, "too_close_to_tell": 3}, "mean_difference": -2.07, "mean_absolute_difference_as_percent_of_the_mean_size": 8.9, "mean_absolute_difference_in_changes_between_members_as_percent_of_their_mean_size": null}, "HSE06 against r²SCAN": {"on_each_member's_sign": {"agree": 3, "disagree": 0}, "on_each_pair's_order": {"agree": 0, "disagree": 0, "too_close_to_tell": 3}, "mean_difference": 0.0, "mean_absolute_difference_as_percent_of_the_mean_size": 0.0, "mean_absolute_difference_in_changes_between_members_as_percent_of_their_mean_size": null}}}]}